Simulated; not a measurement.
{"subject": "Diffusion of one Mo adatom on Rh(111) with a quarter monolayer of I", "series": ["Adatoms on Rh(111) with a quarter monolayer of I, in which the adatom changes", "Mo adatoms on Rh(111), with a quarter monolayer of an adsorbate, in which the adsorbate changes"], "substrate": "The cell has Rh₆₄I₄ and one adatom, in 10.69 × 10.69 Å at 60°, and is 23.9 Å high. It was cut from the fcc crystal (a = 3.780 Å in PBEsol), with close-packed rows along x, and its lowest 32 atoms are held. The added element's arrangement is a chosen model, p(2×2) and begun in the fcc hollows, and wasn't compared with others, such as mixed, clustered or misfitted ones. The clean slab was relaxed in each semilocal method, also from one random shake, which found nothing lower by over 0.02 eV. The lowest site's slab was also relaxed without its adatom. That found nothing lower in r²SCAN+rVV10 and RPBE. It ended under that clean slab, by 0.02 eV in PBEsol (with atoms moved by up to 1.5 Å). So there adsorption energies count from that reconstructed layer, which this cell's size may select, and whose arrangement the site may or may not share. The clean surface's other values, the changes from it and the names of places are of the first structure. No other reconstruction was tried, whatever the real face does.", "method": {"PBEsol": "Plane-wave PAW in the DFT code, with a cutoff of 420 eV (the middle of a smooth one), 3 × 3 k-points centred on Γ, Gaussian smearing of 0.15 eV extrapolated to zero, and a dipole correction. Sites and saddles were run without spin, unless a test of each found a lower magnetic state. Each site and saddle is converged to 0.03 eV/Å on DFT's own forces, and each saddle's DFT curvature along its path is negative or nearly zero, unless a doubt says otherwise. Forces had an SCF tolerance of 1e-6 eV an atom, which is looser than the default. Each energy had the default, and the program's search for lower electronic states. In a magnetic slab that search keeps the order of the slab's moments.", "r²SCAN+rVV10": "Converged in the same way at its own lattice constant (+0.2%), with a cutoff of 450 eV. Its points began at PBEsol's, and it had no search of its own for other sites or paths.", "RPBE": "Converged in the same way at its own lattice constant (+1.9%), with a cutoff of 420 eV. PBEsol's points didn't give its barriers, so it had a search of its own, from those paths.", "search": "The learned potential PET-MAD-S v1.6.0 and then PET-OMAD-S v1.0.0, corrected to this case's 300 PBEsol points, proposed the structures. From 9 unlike places it found 36 sites and traced 72 paths between sites. Exchange with the surface's atoms isn't covered. Every energy here is DFT's, but which sites a saddle joins, and the stability of each point in other directions, rest on that corrected potential.", "left_out": "The energies have no zero-point or thermal part, and no spin–orbit coupling. The cell is neutral, and the surface has no defects but those named."}, "known_errors": ["No measurement on a strained, capped, alloyed or partly covered metal was compared. Against 87 measured barriers on flat faces, mostly of metals, r²SCAN+rVV10's median error is 26% (0.08 eV), more often too high than too low, which misses our mark of 20%. Between cases that share an adatom or a substrate and differ by over 0.1 eV, it has the right order in 169 of 186 pairs, with a mean error of 47% of the mean difference. The measurements have errors too, and those of different laboratories sometimes differ severalfold. On the 67 that all three have, the median errors are 25% in r²SCAN+rVV10, 26% in PBEsol and 19% in RPBE.", "Against 26 measured adsorption energies of metal atoms, nearly all on metals, r²SCAN+rVV10's median error is 26% (0.53 eV; always guessing the measured median gives 15%), and it binds too strongly in 21. That misses our mark of 10%.", "A harder search from other starts, begun on another potential, was made for 24 random cases of this sort. It changed none of 31 barriers by over 0.03 eV, and 2 more had a value in only one of the searches. Rearranged structures are only met by chance, and it met one over 0.1 eV below the usual search's lowest in 1 of those cases. In one its lowest site was 1.6 eV (20%) higher.", "In 15 random cases on flat metals, two more layers with a finer k-mesh and more vacuum changed barriers by a mean of 0.01 eV (2% of their mean size) and at most 0.03 eV, and adsorption energies by a mean of 0.04 eV (1% or less of their mean size) and at most 0.14 eV. In 1 case the larger cell gave no barrier. In one more the two cells' lowest sites were unlike structures, 2.8 eV apart.", "In 11 random cases on flat metals, a wider cell changed barriers by a mean of 0.01 eV (3% of their mean size) and at most 0.07 eV, and adsorption energies by a mean of 0.04 eV (1% of their mean size) and at most 0.11 eV. In one more the two cells' lowest sites were unlike structures, 1.1 eV apart."], "meanings": "An adsorption energy is from the clean slab and the free atom, and is negative where the atom binds. A barrier for hopping is the highest saddle on the lowest route that was found from the adatom's lowest site to a copy of it, less that site's energy. A structure counts as rearranged, and not as a site, if an atom of the slab has left its place, or if the adatom lies over 2 Å below where it would touch the slab from above (by covalent radii). The capping I isn't counted in that height, so a site may lie between the caps or under them. At a site the I may have moved to the next hollow, but not off the slab.", "doubts": ["Some of these results are doubtful; see the notes after them."], "energies_eV": {"barrier for hopping, in the easiest direction": {"PBEsol": 0.394, "r²SCAN+rVV10": 0.349, "RPBE": 0.512}, "barrier for hopping, in any other direction": {"PBEsol": 0.422, "r²SCAN+rVV10": 0.355, "RPBE": 0.512}, "adsorption energy": {"PBEsol": -5.487, "r²SCAN+rVV10": -4.422, "RPBE": -4.348}, "adsorption energy in the rearranged structure": {"PBEsol": -5.524}}, "agreement_between_methods": ["The barrier for hopping spans 0.163 eV among these 3 methods, or 39% of their mean size.", "The adsorption energy spans 1.139 eV among these 3 methods, or 24% of their mean size.", "They agree on the sign of each energy that more than one of them gives."], "routes_in_PBEsol": {"barrier for hopping, in the easiest direction": "On the corrected potential the route has 8 moves, of 1.5, 0.0, 1.1, 0.1, 1.4, 0.1, 1.1 and 0.0 Å, and advances by (2.7, -4.6) Å. A move of under 0.3 Å is the surface's own rearrangement, such as a dimer's flip.", "barrier for hopping, in any other direction": "On the corrected potential the route has 10 moves, of 0.1, 1.6, 0.0, 1.1, 0.1, 1.4, 0.1, 1.1, 0.1 and 0.0 Å, and advances by (5.3, 0.0) Å. A move of under 0.3 Å is the surface's own rearrangement, such as a dimer's flip. At its highest saddle it is mostly the surface's atoms that move."}, "sites_and_saddles_in_PBEsol": {"lowest site": {"nearest_neighbours_A": "1 Rh at 2.24, 1 Rh at 2.28", "height_over_the_clean_slab's_outermost_atom_A": -0.37, "most_displaced_atom_of_the_slab": "I, by 1.93 Å, with its neighbours 1 Rh at 2.64, 1 Rh at 2.70, 1 Mo at 2.79, 1 Rh at 3.17 Å", "adatom's_Bader_charge_e": 0.86, "adatom's_Hirshfeld_moment_muB": 0.0, "change_in_the_work_function_eV": -0.02, "atoms_around_the_adatom_A": "Mo 0.00 0.00 0.00; Rh -0.58 -1.29 -1.74; Rh 0.84 1.25 -1.72; I 2.23 -0.98 1.08; I -2.73 0.15 0.58; Rh -1.89 1.19 -1.70; Rh 2.14 -1.14 -1.62; Rh -3.27 -1.16 -1.72; Rh -0.53 3.50 -1.75; Rh 0.79 -3.48 -1.78; Rh -0.56 0.40 -3.93; Rh 3.48 1.16 -1.78"}, "saddle of the hop in the easiest direction": {"energy_over_the_lowest_site_eV": 0.394, "nearest_neighbours_A": "1 Rh at 2.25, 1 Rh at 2.26, 1 I at 2.62, 1 Rh at 2.65", "height_over_the_clean_slab's_outermost_atom_A": -0.41, "most_displaced_atom_of_the_slab": "I, by 2.17 Å, with its neighbours 1 Mo at 2.62 Å", "adatom's_Bader_charge_e": 0.9, "adatom's_Hirshfeld_moment_muB": 0.0, "change_in_the_work_function_eV": 0.44, "adatom's_rough_share_of_the_motion_along_the_path": 0.87, "atoms_around_the_adatom_A": "Mo 0.00 0.00 0.00; Rh -0.63 1.36 -1.69; Rh 0.87 -1.23 -1.69; I -0.42 -0.18 2.58; Rh -1.82 -1.06 -1.60; Rh 2.08 1.20 -1.65; Rh -3.21 1.24 -1.73; Rh -0.53 -3.41 -1.72; Rh 0.82 0.47 -3.87; Rh 0.78 3.55 -1.71; Rh 3.47 -1.10 -1.71"}, "saddle of the hop in another direction": {"energy_over_the_lowest_site_eV": 0.422, "nearest_neighbours_A": "1 Rh at 2.26, 1 Rh at 2.32, 1 Rh at 2.35", "height_over_the_clean_slab's_outermost_atom_A": -0.47, "most_displaced_atom_of_the_slab": "I, by 1.26 Å, with its neighbours 1 Rh at 2.70, 1 Mo at 2.80 Å", "adatom's_Bader_charge_e": 0.83, "adatom's_Hirshfeld_moment_muB": 0.0, "change_in_the_work_function_eV": 0.05, "adatom's_rough_share_of_the_motion_along_the_path": 0.04, "atoms_around_the_adatom_A": "Mo 0.00 0.00 0.00; Rh -0.02 -1.57 -1.63; Rh 1.40 0.92 -1.61; Rh -1.42 0.92 -1.63; I 2.31 -1.14 1.09; Rh 2.67 -1.44 -1.57; I -3.38 -0.37 0.65; Rh -2.69 -1.47 -1.63; Rh 0.01 3.18 -1.63; Rh -0.02 0.10 -3.82"}, "other site 1": {"energy_over_the_lowest_site_eV": -0.007, "nearest_neighbours_A": "2 Rh at 2.27", "height_over_the_clean_slab's_outermost_atom_A": -0.38, "most_displaced_atom_of_the_slab": "I, by 1.56 Å, with its neighbours 1 Rh at 2.62, 1 Rh at 2.64, 1 Rh at 2.65 Å", "adatom's_Bader_charge_e": 0.81, "adatom's_Hirshfeld_moment_muB": 0.0, "change_in_the_work_function_eV": -0.17, "atoms_around_the_adatom_A": "Mo 0.00 0.00 0.00; Rh -0.78 1.20 -1.76; Rh 0.63 -1.35 -1.72; I -2.70 -0.03 0.67; I 2.72 0.08 0.61; Rh 1.93 1.14 -1.66; Rh -2.03 -1.20 -1.64; Rh 3.31 -1.20 -1.72; Rh 0.61 3.44 -1.79; Rh -3.42 1.12 -1.69; Rh 0.62 0.33 -3.92; Rh -0.71 -3.57 -1.72"}, "other site 2": {"energy_over_the_lowest_site_eV": 0.007, "nearest_neighbours_A": "2 Rh at 2.27", "height_over_the_clean_slab's_outermost_atom_A": -0.37, "most_displaced_atom_of_the_slab": "I, by 1.50 Å, with its neighbours 1 Rh at 2.63, 1 Rh at 2.65, 1 Rh at 2.66 Å", "adatom's_Bader_charge_e": 0.81, "adatom's_Hirshfeld_moment_muB": 0.0, "change_in_the_work_function_eV": -0.17, "atoms_around_the_adatom_A": "Mo 0.00 0.00 0.00; Rh 0.76 1.22 -1.76; Rh -0.64 -1.33 -1.73; I 2.70 -0.07 0.66; I -2.72 0.07 0.61; Rh -1.94 1.16 -1.67; Rh 2.02 -1.21 -1.64; Rh -3.32 -1.19 -1.72; Rh -0.63 3.46 -1.79; Rh 3.40 1.12 -1.70; Rh 0.73 -3.52 -1.74; Rh -0.63 0.35 -3.93"}, "other site 3": {"energy_over_the_lowest_site_eV": 0.01, "nearest_neighbours_A": "1 Rh at 2.23, 1 Rh at 2.28", "height_over_the_clean_slab's_outermost_atom_A": -0.37, "most_displaced_atom_of_the_slab": "I, by 1.91 Å, with its neighbours 1 Rh at 2.63, 1 Rh at 2.70, 1 Mo at 2.79, 1 Rh at 3.14 Å", "adatom's_Bader_charge_e": 0.86, "adatom's_Hirshfeld_moment_muB": 0.0, "change_in_the_work_function_eV": -0.02, "atoms_around_the_adatom_A": "Mo 0.00 0.00 0.00; Rh 1.40 0.17 -1.73; Rh -1.50 0.13 -1.72; I -0.20 2.42 1.09; I 1.22 -2.45 0.57; Rh -0.10 -2.23 -1.69; Rh -0.07 2.45 -1.62; Rh 2.63 -2.22 -1.72; Rh -2.74 -2.21 -1.74; Rh -0.06 -0.66 -3.93; Rh 2.62 2.46 -1.78; Rh -2.74 2.46 -1.78"}, "rearranged structure": {"energy_over_the_lowest_site_eV": -0.037, "nearest_neighbours_A": "1 Rh at 2.30, 2 Rh at 2.31, 1 I at 2.63", "height_over_the_clean_slab's_outermost_atom_A": -0.46, "most_displaced_atom_of_the_slab": "I, by 2.67 Å, with its neighbours 1 Mo at 2.63 Å", "adatom's_Bader_charge_e": 0.92, "adatom's_Hirshfeld_moment_muB": 0.0, "change_in_the_work_function_eV": 0.49, "atoms_around_the_adatom_A": "Mo 0.00 0.00 0.00; Rh 1.42 0.82 -1.62; Rh -1.45 0.81 -1.61; Rh -0.02 -1.66 -1.61; I 0.02 0.01 2.63; Rh -0.03 3.08 -1.63; Rh 2.65 -1.56 -1.63; Rh -2.67 -1.54 -1.67; Rh 0.00 0.00 -3.82; I 4.08 -0.79 0.47; I 1.36 3.93 0.47"}}, "in_the_other_searches": {"RPBE": {"lowest site": {"nearest_neighbours_A": "1 Rh at 2.27, 1 Rh at 2.28", "size_of_the_adatom's_moment_muB": 0.0}, "saddle of the easiest hop": {"nearest_neighbours_A": "1 Rh at 2.24, 1 Rh at 2.57", "size_of_the_adatom's_moment_muB": 0.0}}}, "clean_surface": {"work_function_eV": {"PBEsol": 4.19, "r²SCAN+rVV10": 4.4, "RPBE": 4.24}, "largest_Hirshfeld_moment_of_an_atom_muB": {"PBEsol": 0.0, "r²SCAN+rVV10": 0.64, "RPBE": 0.0}}, "free_atom": {"moment_muB": {"PBEsol": 6.0, "r²SCAN+rVV10": 6.0, "RPBE": 6.0}}, "notes_on_the_results": {"doubts": ["The search in PBEsol and RPBE ended with a site or path that DFT hadn't converged and that might change a barrier.", "The search in PBEsol and RPBE stopped at its limit of paths or time, with rival routes untraced, so a barrier may be too high, and the direction that is called the easiest is only the easiest that was found.", "PBEsol converged on a lower saddle than the one given, which the search's last paths don't include, so it may have missed a lower route.", "RPBE converged on a lower saddle than the one given, which the search's last paths don't include, so it may have missed a lower route.", "RPBE converged on a lower minimum than the one given, which the search's last paths don't include, so it may have missed a lower site.", "The search met a structure in which the atom has gone beneath the surface, or displaced or reacted with its atoms, and which is 0.04 eV lower in PBEsol and 0.27 eV lower in RPBE. So any barriers are those of a metastable adatom, and the barrier to that structure, which wasn't calculated, may be lower.", "In RPBE a path between sites that is lower than the hop leads down into a rearranged structure, on the corrected potential. It wasn't counted as a hop, so the atom may well sink or react before it hops, and no rates are given.", "At the saddle of the hop in the easiest direction one Rh–I bond has gone from 2.64 to 4.50 Å, with that I 2.62 Å from the adatom. So that barrier is of a move that breaks or stretches such a bond, and only the corrected potential says that it's remade afterwards.", "The clean slab is magnetic in r²SCAN+rVV10 (up to 0.64 μB on an atom), but not in PBEsol and RPBE. That magnetism may be an error of the functional, which its values then carry."]}, "run_times": ["r²SCAN+rVV10 relaxation of a bulk metal in the DFT code (1 atoms): 9 s on 8 vCPUs (AMD EPYC).", "r²SCAN+rVV10 relaxation of a clean slab (68 atoms): 1,479 s on 16 vCPUs (AMD EPYC).", "PBEsol relaxation of a bulk metal in the DFT code (1 atoms): 8 s on 8 vCPUs (AMD EPYC).", "PBEsol relaxation of a clean slab, 2 runs (68 atoms): 78 to 452 s each on 16 vCPUs (AMD EPYC).", "search for sites and paths on the learned potential PET-MAD-S v1.6.0 (69 atoms): 860 s on 8 vCPUs (AMD EPYC).", "PBEsol single points that steer the search in the DFT code, 54 runs (69 atoms): 46 to 653 s each on 16 vCPUs (AMD EPYC, AMD EPYC 9755, AMD EPYC 9R45, Intel Xeon, Intel Xeon 6975P-C).", "search for sites and paths on the learned potential PET-OMAD-S v1.0.0, corrected to the DFT points so far, 12 runs (69 atoms): 1,754 to 8,550 s each on 16 vCPUs (AMD EPYC, Intel Xeon).", "PBEsol points that settle a minimum, and its search for lower states, in the DFT code, 15 runs (69 atoms): 262 to 752 s each on 16 vCPUs (AMD EPYC, Intel Xeon).", "PBEsol points that settle a saddle, and its search for lower states, in the DFT code, 22 runs (69 atoms): 72 to 1,206 s each on 16 vCPUs (AMD EPYC, AMD EPYC 9755, AMD EPYC 9R45, Intel Xeon, Intel Xeon 6975P-C, Intel Xeon Platinum 8375C).", "PBEsol single point of a clean slab, with the search for lower states, in the DFT code (68 atoms): 427 s on 16 vCPUs (Intel Xeon).", "PBEsol states of a free atom in the DFT code (1 atoms): 10 s on 8 vCPUs (AMD EPYC).", "PBEsol single points for the adatom's vibrations in the DFT code, 2 runs (69 atoms): 206 to 400 s each on 16 vCPUs (Intel Xeon).", "r²SCAN+rVV10 single point of a clean slab, with the search for lower states, in the DFT code (68 atoms): 652 s on 16 vCPUs (Intel Xeon).", "r²SCAN+rVV10 states of a free atom in the DFT code (1 atoms): 25 s on 8 vCPUs (AMD EPYC).", "r²SCAN+rVV10 points that settle a minimum, and its search for lower states, in the DFT code, 3 runs (69 atoms): 2,076 to 2,587 s each on 16 vCPUs (Intel Xeon).", "r²SCAN+rVV10 points that settle a saddle, and its search for lower states, in the DFT code, 4 runs (69 atoms): 865 to 1,965 s each on 16 vCPUs (AMD EPYC, Intel Xeon).", "RPBE relaxation of a bulk metal in the DFT code (1 atoms): 8 s on 8 vCPUs (AMD EPYC).", "RPBE relaxation of a clean slab, 2 runs (68 atoms): 100 to 345 s each on 16 vCPUs (AMD EPYC, AMD EPYC 9755).", "RPBE single point of a clean slab, with the search for lower states, in the DFT code (68 atoms): 593 s on 16 vCPUs (Intel Xeon 6975P-C).", "RPBE states of a free atom in the DFT code (1 atoms): 9 s on 8 vCPUs (AMD EPYC).", "RPBE points that settle a minimum, and its search for lower states, in the DFT code, 9 runs (69 atoms): 450 to 750 s each on 16 vCPUs (AMD EPYC, AMD EPYC 9755, Intel Xeon, Intel Xeon 6975P-C).", "RPBE points that settle a saddle, and its search for lower states, in the DFT code, 11 runs (69 atoms): 174 to 1,711 s each on 16 vCPUs (AMD EPYC, AMD EPYC 9755, Intel Xeon, Intel Xeon 6975P-C, Intel Xeon Platinum 8259CL).", "search for sites and paths on the learned potential PET-OMat-S v1.0.0, corrected to the DFT points so far, 14 runs (69 atoms): 1,136 to 7,002 s each on 16 vCPUs (AMD EPYC, Intel Xeon).", "RPBE single points that steer the search in the DFT code, 18 runs (69 atoms): 47 to 230 s each on 16 vCPUs (AMD EPYC 9755, Intel Xeon 6975P-C).", "RPBE single points that steer the search in the DFT code, 12 runs (69 atoms): 10 to 24 s each on one H100.", "RPBE points that settle a saddle, and its search for lower states, in the DFT code, 11 runs (69 atoms): 29 to 48 s each on one H100.", "PBEsol relaxation of a clean slab (68 atoms): 13 s on one H100.", "PBEsol single point of a clean slab, with the search for lower states, in the DFT code (68 atoms): 19 s on one H100.", "r²SCAN+rVV10 relaxation of a clean slab (68 atoms): 29 s on one H100.", "r²SCAN+rVV10 single point of a clean slab, with the search for lower states, in the DFT code (68 atoms): 36 s on one H100.", "RPBE relaxation of a clean slab (68 atoms): 20 s on one H100.", "RPBE single point of a clean slab, with the search for lower states, in the DFT code (68 atoms): 30 s on one H100."]}